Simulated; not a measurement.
{"formula": "Sc2MnGa8", "space_group": "P4/mmm", "property": "magnetic ground state among collinear orders", "method": {"name": "r²SCAN", "program": "dft", "known_error": "On metals of V to Ni other than oxides and halides in our tests, it told rightly whether a magnet has a net moment or is an antiferromagnet in 82 of 96, made strong magnets' net moments 14% too large on average, and gave moments to 13 of 22 that have no magnetic order. Its competing phases and elements may have used any of our builds. Put on one zero, their energies agreed within 0.13 meV per atom in nine of ten, but about one magnetic run in fifty ended in another state."}, "notes": ["The moments are spins alone, and a site's is that within a sphere whose radius is about 0.4 of its atom's shortest bond.", "A label such as Ga3 counts that element's sites, in the structure's order.", "Plain r²SCAN's moments in the antiferromagnetic metals that we tested were about right where the measured ones are large, but 1 to 2 μB too high where those are about 2 μB or less. Plain r²SCAN also gives moments, small or large, to many metals that have no magnetic order."], "caution": "Some of these results are doubtful; see the notes after them.", "values": {"magnetic_order": "antiferromagnetic", "kind_of_order_is_decided_in_this_method": true, "net_moment_μB_per_formula_unit": 0.0, "site_moments_μB": {"Sc": [0.03, -0.03], "Mn": [2.88, -2.88], "Ga3": [0.04, -0.04]}, "list_of_orders": [{"order": "the ground state's order (spins opposed in none of the Mn–Mn pairs at 4.08 Å and all at 11.06 Å)", "energy_meV_per_magnetic_atom": -31}, {"order": "parallel spins", "energy_meV_per_magnetic_atom": 0}, {"order": "spins opposed in half of the Mn–Mn pairs at 4.08 Å and none at 11.06 Å", "energy_meV_per_magnetic_atom": 15.8}, {"order": "spins opposed in half of the Mn–Mn pairs at 4.08 Å and all at 11.06 Å", "energy_meV_per_magnetic_atom": 44}, {"order": "spins opposed in all of the Mn–Mn pairs at 4.08 Å and none at 11.06 Å", "energy_meV_per_magnetic_atom": 45}]}, "structure": {"cell": {"a": 4.085, "c": 11.018}, "sites": [["Sc", "2g", 0, 0, 0.3165], ["Mn", "1a", 0, 0, 0], ["Ga", "2e", 0, 0.5, 0.5], ["Ga", "2h", 0.5, 0.5, 0.3113], ["Ga", "4i", 0, 0.5, 0.1322]], "relaxed_in": "r²SCAN", "starting_structure": "a calculated one, made by putting other elements into a structure from the Materials Project or the Crystallography Open Database and relaxing it with the learned potential PET-OMat"}, "ground_state": {"method": "r²SCAN", "program": "dft", "energy_above_hull_meV_per_atom": 8}, "notes_on_the_results": {"notes": ["By their coarse meshes of k-points, the list's energies can be several meV off.", "Spins are parallel out to 9.14 Å, and opposed in all of the Mn–Mn pairs at 11.02 Å and in none at 11.56 Å. The spins form alternating (001) layers, 11.0 Å apart.", "This is the lowest state found from seven collinear starts. The list's distances and energies, per Mn, are from rougher runs with fewer k-points, on the structure relaxed from parallel spins. With the two compared states relaxed and with the full k-points, this state lies 17.3 meV per Mn below parallel spins. The list leaves out further states, from +56 up."]}}